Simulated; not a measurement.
{"formula": "Ca2CuO3", "space_group": "Immm", "property": "effective masses", "method": {"name": "r²SCAN without spin–orbit coupling or phonons, as the bare bands' conductivity masses, averaged over each edge's carriers at 300 K", "program": "The DFT code and BoltzTraP2 26.3.1", "known_error": "We have no test on magnets, whose masses depend strongly on the functional."}, "notes": ["A carrier's mass is the harmonic mean over directions.", "The distance to the next band is the least at one k-point, among the states within 0.1 eV of the edge.", "The masses are averaged over magnetic domains.", "The moments are held in their order, which a real crystal may have lost at 300 K. Another order, even of nearly the same energy, can halve or double a heavy mass.", "The remaining notes are on the crystal's structure and ground state.", "r²SCAN can choose the wrong magnetic order, or give one to a crystal that really has none."], "caution": "Some of these results are doubtful; see the notes after them.", "values": {"electron_mass_mₑ": 1.7, "electron_masses_by_direction_mₑ": {"along b": 0.78, "along c": 2.4, "along a": 22}, "electron_density_of_states_mass_mₑ": 4.4, "effective_density_of_conduction_states_at_300_K_per_cm3": 2.3e+20, "distance_to_the_next_conduction_band_of_its_spin_eV": 1.49, "hole_mass_mₑ": 0.81, "hole_masses_by_direction_mₑ": {"along b": 0.3, "along c": 3.0, "along a": 29}, "hole_density_of_states_mass_mₑ": 2.6, "effective_density_of_valence_states_at_300_K_per_cm3": 1e+20, "distance_to_the_next_valence_band_of_its_spin_eV": 1.05}, "structure": {"cell": {"a": 3.248, "b": 3.774, "c": 12.141}, "sites": [["Ca", "4i", 0, 0, 0.3504], ["Cu", "2a", 0, 0, 0], ["O", "2d", 0.5, 0, 0.5], ["O", "4i", 0, 0, 0.1604]], "relaxed_in": "r²SCAN", "starting_structure": "a measured one from the Crystallography Open Database"}, "ground_state": {"method": "r²SCAN", "program": "dft", "energy_above_hull_meV_per_atom": 0, "magnetic_order": "antiferromagnetic"}, "notes_on_the_results": {"notes": ["The gap of these bands, 1.14 eV, is well under HSE06's, 3.30, but HSE06 can overstate the gaps of such compounds, so either may be the nearer.", "The magnetic cell is twice as large as the crystal's primitive cell. That folds the bands, so the next band can be the same one, brought from another wavevector.", "The remaining notes are on the crystal's structure and ground state.", "Without a U, the gap in r²SCAN of a compound with moments on an open d shell can be several times too narrow."]}, "run_times": {"this_property": ["r²SCAN single point with band energies, 6 runs (12 atoms, 288 k-points, spin-polarised): from 8 s (bands at 1 k-point) to 42 s (bands at 255 k-points) on 16 vCPUs (AMD EPYC), summing to 2.1 min.", "BoltzTraP2, band interpolation and Boltzmann transport (12 atoms, 4 bands, 639 irreducible k-points): 13 s on 4 vCPUs (AMD EPYC).", "Together these used 35 vCPU-minutes."]}}